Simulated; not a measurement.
{"material": "Pd3Bi2S2", "space_group": "I2_13 (199)", "method": "Plane-wave PAW DFT in our DFT code, on a perfect, fully ordered crystal, which may really be disordered, or stable only at another pressure or temperature. The main method, r²SCAN, relaxed it at 0 K within its space group, and searched its primitive cell for a lower electronic or magnetic state. Its Fermi surface is in r²SCAN, PBEsol, LAK (the meta-GGA of Lebeda, Aschebrock and Kümmel), HSE06 and r²SCAN with spin–orbit coupling, all from that structure and any moments, with no further search. Spin–orbit coupling is left out unless it's named. The interpolated bands were cut into sheets at a row of energies, for a thermal mean at 295 K, and Chambers's formula was summed over the electrons' semiclassical orbits on them, without magnetic breakdown. Except in any section on phonons, the scattering isn't calculated. Every state is assumed to have either the same mean free path λ or the same relaxation time, whose size then cancels from the weak-field Hall coefficient. In r²SCAN with spin–orbit coupling the sheets are the program's coarser ones, since the run with the usual ones failed. The Hall tensors for assumed scattering in r²SCAN with spin–orbit coupling, at 295 K, and any bands' parts of them, come instead from further runs, in which our own code summed the weak-field limit of Chambers's formula over the sheets' triangles, with no orbits. Those sheets were cut at the usual accuracy, though in r²SCAN with spin–orbit coupling without the program's optional refinement.", "definitions": "The Hall tensor R is that of E = (R B) × J, and is negative for electrons. Its mean is a third of its trace. The Hall density is 1/|eR|, from that mean, and counts the carriers only for a single round pocket. ρλ is the resistivity times an equal path, and its mean is that of the mean conductivity. The Hall mobility is the size of the mean R over the mean resistivity, so in an anisotropic metal it mixes directions. It's left out where the anisotropy is extreme, or puts it above the mobility for every choice of axes. The ballistic conductance is per area of the named plane. x lies along a, y in the plane of a and b, and z at right angles to both.", "tests": "Our tests, as shares of a Hall tensor's largest component (or of 0.5e-10 m³/C, if that is more), for assumed scattering: in the main method, finer meshes and sheets moved about 4,000 metals' tensors at 0 K by a median 0.3%, about one in 100 by over 10%, and the worst by 56%. Our own sum over the triangles stands in for the orbits where the usual sheets failed, where ρλ differs over tenfold between directions, or where the tensors at 0 and 295 K lie very far apart. In PBEsol, VASP with BoltzTraP2 repeated 131 cells of up to 8 atoms within a median 2.5% for equal paths and 5% for equal times, though a tenth were over about 20% off, and the worst 73%. The finer settings moved the mean transverse magnetoresistance at 100 T nm by a median 0.3% of itself and up to 20%, where it's over 0.001%. HSE06's k-mesh is twice as coarse as the others', and neither it nor the phonons' meshes were tested.", "lab_check": "Our Hall coefficients missed their lab check, which was fixed beforehand for equal paths. In 15 nonmagnetic compounds at room temperature, two of them silicides and none an aluminide, the main method's differed from the measured ones by a median 59%, with one sign wrong, and 5 of 14 elements' signs were wrong too. For equal times the compounds' differed by 57%, with no sign wrong. With the phonons' own scattering they differed by 39%, with no sign wrong, in the 14 that gave a value. Most of the measurements are of films or were read off figures, and three doubtful ones were left out. Other studies of three of our worst misses, which we looked for only afterwards, differ from those used by up to tenfold and lie nearer to ours, so these figures may overstate our errors up to twofold.", "doubts": ["Some of these results are doubtful; see the notes after them."], "with_the_phonons'_scattering": "Its phonons weren't calculated, so its stability is unchecked too.", "Hall_coefficient_at_295_K_for_assumed_scattering_1e-10_m3_C": {"r²SCAN": {"equal_mean_free_paths": 4.84, "equal_relaxation_times": 9.59}, "PBEsol": {"equal_mean_free_paths": 5.2, "equal_relaxation_times": 10.3}, "LAK": {"equal_mean_free_paths": 4.56, "equal_relaxation_times": 9.07}, "HSE06": {"equal_mean_free_paths": 4.55, "equal_relaxation_times": 9.29}, "r²SCAN with spin–orbit coupling": {"equal_mean_free_paths": 0.002, "equal_relaxation_times": 11.3}}, "its_mean_for_equal_paths": {"sign": "It's within 0.05e-10 m³/C of zero in at least one method, so its sign is unsure.", "range_across_methods_1e-10_m3_C": 5.2, "as_percent_of_their_mean_size": 140.0}, "from_that_mean": {"r²SCAN": {"sign": "as of holes", "Hall_density_1e22_per_cm3": 1.29, "Hall_density_per_atom": 0.272, "Hall_mobility_for_each_nm_of_path_cm2_V_s": 1.64}, "PBEsol": {"sign": "as of holes", "Hall_density_1e22_per_cm3": 1.2, "Hall_density_per_atom": 0.253, "Hall_mobility_for_each_nm_of_path_cm2_V_s": 1.76}, "LAK": {"sign": "as of holes", "Hall_density_1e22_per_cm3": 1.37, "Hall_density_per_atom": 0.289, "Hall_mobility_for_each_nm_of_path_cm2_V_s": 1.55}, "HSE06": {"sign": "as of holes", "Hall_density_1e22_per_cm3": 1.37, "Hall_density_per_atom": 0.29, "Hall_mobility_for_each_nm_of_path_cm2_V_s": 1.54}}, "by_band_in_r²SCAN_for_equal_paths": {"about": "The bands near the Fermi level, upwards in energy, but for those with next to no part. Two that a screw axis sticks together on a face of the zone count as one.", "bands": [{"percent_of_the_conductivity": 16.6, "part_of_the_mean_Hall_coefficient_1e-10_m3_C": 4.23}, {"percent_of_the_conductivity": 33.4, "part_of_the_mean_Hall_coefficient_1e-10_m3_C": 6.51}, {"percent_of_the_conductivity": 50.0, "part_of_the_mean_Hall_coefficient_1e-10_m3_C": -5.9}]}, "magnetoresistance": {"about": "The rise of the resistivity in a field, in % and to no finer than 0.001, for equal paths. It depends only on the field times the path. A mean is over fields and currents along x, y and z. These values have no lab check.", "transverse_mean": {"r²SCAN": {"100 T nm": 0.93, "1000 T nm": 41.0}, "PBEsol": {"100 T nm": 0.94, "1000 T nm": 41.0}, "LAK": {"100 T nm": 0.94, "1000 T nm": 42.0}, "HSE06": {"100 T nm": 0.92, "1000 T nm": 41.0}, "r²SCAN with spin–orbit coupling": {"100 T nm": 2.1, "1000 T nm": 50.0}}, "longitudinal_mean": {"r²SCAN": {"100 T nm": 0.52, "1000 T nm": 19.0}, "PBEsol": {"100 T nm": 0.54, "1000 T nm": 19.0}, "LAK": {"100 T nm": 0.51, "1000 T nm": 19.0}, "HSE06": {"100 T nm": 0.54, "1000 T nm": 20.0}, "r²SCAN with spin–orbit coupling": {"100 T nm": 1.4, "1000 T nm": 23.0}}}, "Fermi_surface": {"r²SCAN": {"rho_lambda_1e-16_ohm_m2": 29.5, "mean_speed_1e5_m_s": 6.77, "ballistic_conductance_1e15_S_m2": {"(001)": 0.251, "(110)": 0.253, "(111)": 0.259}}, "PBEsol": {"rho_lambda_1e-16_ohm_m2": 29.5, "mean_speed_1e5_m_s": 6.5, "ballistic_conductance_1e15_S_m2": {"(001)": 0.25, "(110)": 0.252, "(111)": 0.258}}, "LAK": {"rho_lambda_1e-16_ohm_m2": 29.5, "mean_speed_1e5_m_s": 6.72, "ballistic_conductance_1e15_S_m2": {"(001)": 0.25, "(110)": 0.253, "(111)": 0.259}}, "HSE06": {"rho_lambda_1e-16_ohm_m2": 29.6, "mean_speed_1e5_m_s": 7.89, "ballistic_conductance_1e15_S_m2": {"(001)": 0.25, "(110)": 0.252, "(111)": 0.257}}, "r²SCAN with spin–orbit coupling": {"rho_lambda_1e-16_ohm_m2": 36.6, "mean_speed_1e5_m_s": 5.4, "ballistic_conductance_1e15_S_m2": {"(001)": 0.201, "(110)": 0.204, "(111)": 0.209}}}, "at_0_K": {"Hall_coefficient_1e-10_m3_C": {"r²SCAN": {"equal_mean_free_paths": 4.84, "equal_relaxation_times": 9.53}}, "largest_change_of_a_component_with_finer_meshes_and_sheets_in_r²SCAN": {"equal_mean_free_paths": {"1e-10_m3_C": 0.005, "percent_of_the_largest_component": 0.1}, "equal_relaxation_times": {"1e-10_m3_C": 0.012, "percent_of_the_largest_component": 0.1}}}, "copper_calculated_likewise": {"Hall_coefficient_at_295_K_1e-10_m3_C": {"with_the_phonons'_scattering": {"r²SCAN": -0.399, "PBEsol": -0.389, "RPBE": -0.477}, "equal_mean_free_paths": {"r²SCAN": -0.357, "PBEsol": -0.358, "LAK": -0.35, "HSE06": -0.375}, "equal_relaxation_times": {"r²SCAN": -0.452, "PBEsol": -0.453, "LAK": -0.444, "HSE06": -0.472}}, "transverse_magnetoresistance_at_100_T_nm_percent": {"r²SCAN": 0.027, "PBEsol": 0.027, "LAK": 0.027, "HSE06": 0.028}}, "structure_in_r²SCAN": {"conventional_cell": {"lengths_A": [8.3899, 8.3899, 8.3899], "angles_deg": [90.0, 90.0, 90.0]}, "primitive_vectors_A": [[-4.1949, 4.1949, 4.1949], [4.1949, -4.1949, 4.1949], [4.1949, 4.1949, -4.1949]], "fractional_sites": [["Pd", 0.25, 0.531, 0.281], ["Pd", 0.75, 0.969, 0.219], ["Pd", 0.281, 0.25, 0.531], ["Pd", 0.219, 0.75, 0.969], ["Pd", 0.531, 0.281, 0.25], ["Pd", 0.969, 0.219, 0.75], ["Bi", 0.0095, 0.0095, 0.0095], ["Bi", 0.5, 0.0, 0.4905], ["Bi", 0.0, 0.4905, 0.5], ["Bi", 0.4905, 0.5, 0.0], ["S", 0.5544, 0.5544, 0.5544], ["S", 0.5, 0.0, 0.9456], ["S", 0.0, 0.9456, 0.5], ["S", 0.9456, 0.5, 0.0]]}, "notes_on_the_results": {"doubts": ["In r²SCAN with spin–orbit coupling the Hall tensor's terms change sharply with energy, which our row of energies may not resolve, so at 295 K it may be 10% off or more."]}, "run_times": ["r²SCAN relaxation of the crystal, with a search for lower electronic states, in our DFT code (14 atoms): 278 s on 32 vCPUs (Intel Xeon).", "r²SCAN Fermi sheets at 295 K, with their orbits in a magnetic field, in our DFT code (14 atoms): 34 s on 16 vCPUs (AMD EPYC).", "r²SCAN Fermi sheets at 0 K, with their orbits in a magnetic field, in our DFT code, 2 runs (14 atoms): 33 to 108 s each on 16 vCPUs (Intel Xeon).", "PBEsol Fermi sheets at 295 K, with their orbits in a magnetic field, in our DFT code (14 atoms): 61 s on 16 vCPUs (Intel Xeon).", "LAK Fermi sheets at 295 K, with their orbits in a magnetic field, in our DFT code (14 atoms): 33 s on 16 vCPUs (AMD EPYC).", "HSE06 Fermi sheets at 295 K, with their orbits in a magnetic field, in our DFT code (14 atoms): 323 s on 16 vCPUs (Intel Xeon).", "r²SCAN with spin–orbit coupling Fermi sheets at 295 K, with their orbits in a magnetic field, in our DFT code, in which at least one calculation stopped for want of memory: 171 s on 16 vCPUs (AMD EPYC).", "r²SCAN with spin–orbit coupling Fermi sheets at 295 K, with their orbits in a magnetic field, in our DFT code (14 atoms): 83 s on 16 vCPUs (AMD EPYC).", "r²SCAN with spin–orbit coupling Fermi sheets at 295 K, for the sum over their triangles, in our DFT code (14 atoms): 121 s on 16 vCPUs (AMD EPYC)."]}